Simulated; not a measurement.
{"formula": "Sc2NiAu3", "space_group": "P4mm", "property": "relaxed structure and formation energy", "method": {"name": "r²SCAN", "program": "our DFT code", "known_error": "On alloys and other crystals with few anions or none in our tests, it missed measured formation enthalpies by 0.05 eV per atom and volumes by 1.5% on average. Its competing phases and elements may have used any of our builds. Put on one zero, their energies agreed within 0.13 meV per atom in nine of ten, but about one magnetic run in fifty ended in another state."}, "notes": ["A learned potential took the relaxation's first steps, and DFT finished it. No distortion of lower symmetry was looked for, except any that an order of spins or orbitals brings, so the crystal may be unstable against one.", "The values with spin–orbit coupling rest on a further run, with no atom moved. All the others leave it out. In our tests on six compounds, our DFT code and VASP differed by 0.01 eV per atom on average in the coupling's effect on the formation energy.", "The hull is built from a list of measured and predicted phases of these elements, in the same method. Most of those were relaxed by a learned potential and then loosely by DFT, which in a few left the potential's cell as it was.", "In our tests the cohesive energies of 22 transition metals missed by 0.4 eV per atom on average, and a compound carries its elements' errors in proportion.", "The states at the Fermi level are averaged over about 0.1 eV.", "A label such as Sc1 counts that element's sites, in the structure's order.", "The formation energy is relative to hcp Sc (ferromagnetic in r²SCAN, unlike the real metal; the moments lower that metal by about 40 meV per Sc atom), ferromagnetic fcc Ni and fcc Au.", "Our list of phases has no other structure of this formula, so none was compared."], "values": {"formation_energy_eV_per_atom": -0.702, "energy_above_hull_meV_per_atom": 75, "cohesive_energy_eV_per_atom": 4.53, "band_gap_eV": 0.0, "states_at_fermi_level_per_eV_per_atom": 0.48, "unenhanced_sommerfeld_coefficient_mJ_per_K2_per_mol_of_atoms": 1.13, "density_g_per_cm3": 11.86, "volume_Å3_per_atom": 17.26, "magnetic_order": "none", "formation_energy_with_spin_orbit_eV_per_atom": -0.72, "band_gap_with_spin_orbit_eV": 0.0, "states_at_fermi_level_with_spin_orbit_per_eV_per_atom": 0.48, "dimensions_of_bonding": 3, "is_polar": true, "nearest_neighbours_Å": {"Sc–Au": 2.7, "Ni–Au": 2.73, "Sc–Ni": 2.78}, "neighbours": {"Sc1": "1 Ni at 2.82 Å, 9 Au (4 at 2.84, 4 at 2.85 and 1 at 3.09 Å) and 4 Sc at 3.46 Å", "Sc2": "6 Au (1 at 2.70, 4 at 2.83 and 1 at 3.03 Å), 4 Ni at 2.78 Å and 4 Sc at 3.46 Å", "Ni": "5 Au (1 at 2.73 and 4 at 2.81 Å) and 5 Sc (4 at 2.78 and 1 at 2.82 Å)", "Au1": "1 Ni at 2.73 Å, 5 Sc (4 at 2.83 and 1 at 3.09 Å) and 4 Au at 2.94 Å", "Au2": "5 Sc (1 at 2.70 and 4 at 2.84 Å), 4 Ni at 2.81 Å and 1 Au at 2.91 Å", "Au3": "5 Sc (4 at 2.85 and 1 at 3.03 Å) and 5 Au (1 at 2.91 and 4 at 2.94 Å)"}, "shortest_distances_of_other_pairs_Å": {"Ni–Ni": 3.46}, "lowest_mixture_of_other_formulas": [{"formula": "ScAu2", "space_group": "I4/mmm", "share_of_atoms": 0.75, "formation_energy_eV_per_atom": -0.874, "structure_is_from": "the Materials Project"}, {"formula": "ScNi2", "space_group": "Fd-3m", "share_of_atoms": 0.25, "formation_energy_eV_per_atom": -0.488, "structure_is_from": "the Materials Project"}], "energy_above_that_mixture_meV_per_atom": 75}, "structure": {"cell": {"a": 3.462, "c": 8.644}, "sites": [["Sc", "1a", 0, 0, 0], ["Sc", "1b", 0.5, 0.5, 0.4796], ["Ni", "1a", 0, 0, 0.3267], ["Au", "1a", 0, 0, 0.6429], ["Au", "1b", 0.5, 0.5, 0.1668], ["Au", "1b", 0.5, 0.5, 0.8306]], "relaxed_in": "r²SCAN", "before_relaxation": {"source": "a calculated one from the Open Quantum Materials Database", "space_group": "P4mm", "cell": {"a": 3.487, "c": 8.74}, "sites": [["Sc", "1a", 0, 0, 0], ["Sc", "1b", 0.5, 0.5, 0.4787], ["Ni", "1a", 0, 0, 0.3263], ["Au", "1a", 0, 0, 0.6421], ["Au", "1b", 0.5, 0.5, 0.1659], ["Au", "1b", 0.5, 0.5, 0.8307]]}}, "notes_on_the_results": {"notes": ["No lower state came from starting with parallel or opposed spins. The first, coarse run had moments, which died in the relaxation."]}, "run_times": {"relaxation_and_ground_state": ["The learned potential PET-OMat, first guess at the structure, which DFT may not use (6 atoms): 7 s on 4 vCPUs (Intel Xeon).", "Our DFT code, r²SCAN single point, 12 runs: from 12 s (6 atoms, 294 k-points, light settings) to 76 s (12 atoms, 144 k-points, spin-polarised, light settings) on 4 vCPUs (Intel Xeon), summing to 6.5 min.", "Our DFT code, r²SCAN relaxation, 2 runs (6 atoms, 384 k-points, spin-polarised, 5 steps): 8 to 9 s each on 16 vCPUs (AMD EPYC).", "Our DFT code, r²SCAN single point with band energies (6 atoms, 432 k-points, bands at 205 k-points): 45 s on 4 vCPUs (Intel Xeon).", "Our DFT code, r²SCAN single point with density of states (6 atoms, 216 k-points, 1,728-point k-mesh for the density of states): 38 s on 4 vCPUs (Intel Xeon).", "Our DFT code, r²SCAN+SOC single point with density of states (6 atoms, 216 k-points, 1,728-point k-mesh for the density of states): 25 s on 16 vCPUs (Intel Xeon).", "Together these used 43 vCPU-minutes."]}}